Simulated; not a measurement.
{"formula": "Mg14ZrNi", "space_group": "P-6m2", "property": "plasma frequency and Fermi velocity", "method": {"name": "r²SCAN", "program": "The DFT code and BoltzTraP2 26.3.1", "known_error": "In our tests on 28 metals, its plasma frequencies missed the measured ones by 13% in the median and were mostly too high, most of all in the magnets Fe and FeSn, at 1.7 and 2.6 times the measured."}, "notes": ["BoltzTraP2 interpolated the bands from 336 irreducible k-points. The sums over the Fermi surface are at 300 K, without spin–orbit coupling. The plasma frequency is Drude's, unscreened. All electrons are taken to have one mean free path λ, which isn't calculated. Correlations that make electrons heavier are left out."], "caution": "The crystal's structure or ground state is in some doubt; see the notes after the results.", "structure": {"cell": {"a": 6.284, "c": 9.931}, "sites": [["Mg", "2g", 0, 0, 0.2373], ["Mg", "3j", 0.8271, 0.1729, 0], ["Mg", "3k", 0.8367, 0.1633, 0.5], ["Mg", "6n", 0.4919, 0.5081, 0.2627], ["Zr", "1c", "1/3", "2/3", 0], ["Ni", "1d", "1/3", "2/3", 0.5]], "relaxed_in": "r²SCAN", "starting_structure": "a calculated one from the Alexandria database"}, "values": {"plasma_frequency_eV": 3.6, "rms_fermi_velocity_1e5_m_per_s": 5.39, "resistivity_times_mean_free_path_1e-16_ohm_m2": 23.1, "lowest_plasma_frequency_eV": 2.27, "highest_plasma_frequency_eV": 4.1, "resistivity_times_mean_free_path_along_best_axis_1e-16_ohm_m2": 18.6, "resistivity_times_mean_free_path_along_worst_axis_1e-16_ohm_m2": 44.9}, "ground_state": {"method": "r²SCAN", "program": "dft", "energy_above_hull_meV_per_atom": 109, "magnetic_order": "none"}, "notes_on_the_results": {"notes": ["The plasma frequency is 4.10 eV in the ab plane and 2.27 along c, with a root mean square of 3.60. On their own k-mesh, these sums have 0.36 states per eV and atom at the Fermi level.", "The resistivity times λ is 18.6 × 10⁻¹⁶ Ω m² in the ab plane and 44.9 along c, with a harmonic mean of 23.1.", "The remaining notes are on the crystal's structure and ground state.", "Another structure of this formula, one from the Materials Project in space group Amm2, lies 10 meV per atom below the crystal."]}, "run_times": {"this_property": ["r²SCAN single point with band energies, 7 runs (16 atoms, 196 k-points): from 20 s (bands at 30 k-points) to 75 s (bands at 320 k-points) on 16 vCPUs (Intel Xeon), summing to 5.4 min.", "BoltzTraP2, band interpolation and Boltzmann transport, 4 runs (16 atoms, 11 bands): from 4 s (162 irreducible k-points) to 10 s (336 irreducible k-points) on 4 vCPUs (AMD EPYC), summing to 24 s.", "Together these used 87 vCPU-minutes."]}}